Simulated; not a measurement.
{"formula": "RbLaMgSe3", "space_group": "Cmcm", "property": "orbital make-up of the electronic states", "method": {"name": "r²SCAN+rVV10, with Löwdin's projections of the states", "program": "our DFT code", "known_error": "In our tests on 61 crystals, our DFT code and VASP agreed within 0.05 eV on a centre and 1 point on a share nine times in ten, but another choice of orbitals often changes a share by 10 to 60% of itself, and typically moves a centre by 0.1 eV, or by 0.3 for an early metal's d and 0.7 for a metal's p."}, "notes": ["Our DFT code projects the states on free atoms' orbitals, made orthogonal by Löwdin's method, and our own script averages over energy, so counts and shares are approximate.", "A shell's centre is the mean energy of the middle 80% of its filled states, over all its element's atoms, and its marks are the means around their 10% and 90% points. Its count includes its share of the bonds, so a formally empty shell has one too.", "Energies are from the valence-band top, and states are counted down to −12 eV, or −17 for Rb 4p, La 5d and Se 4p. A shell may have gaps between its marks, so its centre is a mean and needn't be a level. Weight in a distant band can pull a mark far out, and the centre too.", "The shares of the highest filled and the lowest empty state are means over any states that are degenerate with them. Those within 0.3 eV can differ, since a flatter band nearby can outweigh that state.", "The rest of the states lies in shells that aren't named, such as most elements' outer s, or in no orbital, as between the atoms. Most metals' empty p shells aren't projected on, so their neighbours' counts and shares take in part of that weight.", "The d shell of La is wide enough to take in part of the neighbours' states, so its weight in the filled states can be too high.", "The f shell of La is empty in the free atom, so its count is mixed in from other states, and its weight in the filled states depends much on the projection.", "r²SCAN puts the empty f levels of La too low, so their share of the lowest empty states can be too high.", "These states are calculated without spin–orbit coupling, which would split Rb 4p and Se 4p.", "The remaining notes are on the crystal's structure and ground state.", "The gap in r²SCAN+rVV10 is typically 20 to 30% too narrow, by our tests."], "values": {"filled_shells": {"Rb 4p": {"electrons_per_atom": 6.0, "centre_eV": -10.12, "lower_mark_eV": -10.3, "upper_mark_eV": -10.1}, "La 5d": {"electrons_per_atom": 1.8, "centre_eV": null, "lower_mark_eV": null, "upper_mark_eV": -0.8}, "La 4f": {"electrons_per_atom": 0.2, "centre_eV": -0.67, "lower_mark_eV": -3.3, "upper_mark_eV": -0.1}, "Se 4p": {"electrons_per_atom": 5.0, "centre_eV": -1.26, "lower_mark_eV": -2.6, "upper_mark_eV": -0.3}}, "shares_within_0.3_eV_of_the_valence_band_top_percent": {"Se 4p": 92, "La 4f": 4, "La 5d": 1, "the rest": 3}, "shares_within_0.3_eV_of_the_conduction_band_bottom_percent": {"La 5d": 68, "La 4f": 9, "Se 4p": 9, "the rest": 15}, "shares_of_the_highest_filled_state_percent": {"Se 4p": 91, "La 4f": 6, "the rest": 3}, "shares_of_the_lowest_empty_state_percent": {"La 5d": 71, "Se 4p": 8, "the rest": 21}}, "structure": {"cell": {"a": 4.402, "b": 14.842, "c": 11.677}, "sites": [["Rb", "4c", 0, 0.2566, 0.25], ["La", "4a", 0, 0, 0], ["Mg", "4c", 0, 0.5372, 0.25], ["Se", "4c", 0, 0.9393, 0.25], ["Se", "8f", 0, 0.3724, 0.5665]], "relaxed_in": "r²SCAN+rVV10", "starting_structure": "a calculated one from the Alexandria database"}, "ground_state": {"method": "r²SCAN+rVV10", "program": "our DFT code", "energy_above_hull_meV_per_atom": 49, "magnetic_order": "none"}, "notes_on_the_results": {"notes": ["Part of La 5d lies far down, among the s bands, which pull its lower mark down to −10.5 eV, and can pull its centre too, which comes out at −2.44 eV, so neither is given as a value.", "The highest energy at which Rb 4p holds most of the states is −9.97 eV, and the next band begins 6.30 eV above that."]}, "run_times": {"this_property": ["Our DFT code, r²SCAN+rVV10 single point with density of states (12 atoms, 108 k-points, 845-point k-mesh for the density of states): 68 s on 16 vCPUs (Intel Xeon)."]}}